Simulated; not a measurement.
{"formula": "BaAg2VSe3S", "space_group": "P1", "property": "magnetic moments under pressure", "method": {"name": "r²SCAN+rVV10, from cells of slightly less and more volume with the shape and atoms relaxed, at 0 K", "program": "dft", "known_error": "In our tests of r²SCAN on three strongly magnetic metals, the net moment's fall with pressure was within 12% of the measured one in two of them, but three times too small in YFe₂, and in 29 crystals whose d ln m/d ln V was 1 or more, another meta-GGA found no magnetic order in half, and typically differed by a factor of two in the rest."}, "notes": ["The remaining notes are on the crystal's structure and ground state.", "Without a U, r²SCAN+rVV10 can turn an insulating sulfide or selenide with moments into a metal, as r²SCAN did GaV₄S₈ in our tests, though most such metals had no gap in HSE06 either.", "r²SCAN+rVV10 can give a metal moments that are too large, or that the real one lacks, and can choose the wrong order."], "values": {"log_moment_slope_with_log_volume": -0.19, "hydrostatic_bulk_modulus_GPa": 40.1}, "structure": {"cell": {"a": 6.395, "b": 6.406, "c": 6.444, "alpha": 115.96, "beta": 111.51, "gamma": 100.64}, "sites": [["Ag", "1a", 0, 0, 0], ["Ag", "1a", 0.3429, 0.3703, 0.0054], ["Ba", "1a", 0.6767, 0.183, 0.4891], ["V", "1a", 0.1918, 0.6607, 0.4727], ["Se", "1a", 0.1515, 0.029, 0.4961], ["Se", "1a", 0.2168, 0.7072, 0.8686], ["Se", "1a", 0.8138, 0.328, 0.1009], ["S", "1a", 0.5454, 0.6626, 0.4988]], "relaxed_in": "r²SCAN+rVV10", "starting_structure": "a calculated one from the Open Quantum Materials Database"}, "ground_state": {"method": "r²SCAN+rVV10", "program": "dft", "energy_above_hull_meV_per_atom": 71, "magnetic_order": "ferromagnetic"}, "notes_on_the_results": {"notes": ["With 2% less and more volume (steps of 0.02 in ln V), and the shape and atoms relaxed, in the same magnetic order, the pressure changes by +0.85 and −0.75 GPa, which is a bulk modulus of 40.1 GPa. Each 1% of volume changes a by 0.34%, b by 0.37% and c by 0.34%, and the angles too.", "The integral of the spin density's size, which is 0.21 μB per atom, changes by +0.29% when squeezed and by −0.48% when stretched, so d ln m/d ln V is −0.19. The net moment changes by +0.003 and −0.002 μB per formula unit."]}, "run_times": {"this_property": ["r²SCAN+rVV10 relaxation in a fixed cell, 9 runs (8 atoms, 8×8×8 k-mesh, spin-polarised): from 1.7 min (4 steps) to 4.7 min (5 steps) on 16 vCPUs (AMD EPYC), summing to 26 min."]}}